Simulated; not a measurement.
{"formula": "WMo3Se8", "space_group": "P-6m2", "property": "band gap's change with temperature", "method": {"name": "the non-adiabatic theory of Allen, Heine and Cardona, with r²SCAN's electrons and harmonic phonons from displaced atoms in a supercell", "program": "VASP 6.6.1, with our DFT code for the Born charges, the electronic permittivity and the expansion's effect on the gap; UPET 0.3.1 for the learned potentials; phonopy 4.13.0 to test the phonons; and our own scripts for the force constants, the longest polar waves, Fröhlich's estimate and the expansion", "known_error": "In our tests on tetrahedral group IV, III–V and II–VI semiconductors, 12 slopes near 300 K were typically 12% off measurement, mostly too gentle, and 15 zero-point shifts 40% off (most against the values in Miglio et al., arXiv:2011.12765), mostly too large in size, but other crystals may err far more: in LiH the method missed nearly all of the gap's measured fall from 0 to 300 K."}, "notes": ["Each shift, and each change of the cell, is from the static crystal, whose atoms are at rest. A band edge's shift is positive upward in energy. The edges' wave vectors are the ground state's, and a real or warm crystal may order its valleys otherwise. Excitons, spin–orbit coupling and the phonons' anharmonicity are left out.", "The thermal expansion is by the quasi-harmonic approximation to first order, in the learned potential PET-OMAD, on a structure that the potential relaxed and DFT didn't. Its strains are put on the cell that is given, and DFT gives their effect on the gap.", "That expansion may be far off, as the learned potential that gives it has no dispersion, which layers, chains and molecules need.", "The phonons were calculated in one supercell, of 108 atoms and with one wave vector for its electrons, and interpolated to a mesh of 22×22×4, with a correction for longer polar waves.", "With W, spin–orbit coupling can change an edge and its shift.", "The vibrations are calculated without rVV10, in the cell that was relaxed with it.", "In our tests on layered HfS₂ and MoSe₂, the gap's fall from 0 to 300 K at a fixed lattice was a fifth and a half of the measured one (PMC9502516 and PMC8978178), and the expansion made both misses larger.", "Fröhlich's binding, αħω, is what the field of the polar phonons alone would give a carrier at its band edge, and is only for comparison. Its mass is the square of the mean of √m over directions and over the edge's bands, a polar phonon's energy from the edge.", "A band edge's k is in the reciprocal vectors of the cell that is given."], "caution": "Some of these results are doubtful; see the notes after them.", "values": {"slope_at_300_K_meV_per_K": null, "zero_point_shift_meV": null, "shift_at_300_K_meV": null, "change_from_0_to_300_K_meV": null, "band_gap_at_300_K_in_r²SCAN+rVV10_eV": null, "by_vibrations_at_a_fixed_lattice": {"slope_at_300_K_meV_per_K": -0.18, "zero_point_shift_meV": -30, "shift_at_300_K_meV": -66}, "valence_edge_at_a_fixed_lattice": {"at": "Γ", "slope_at_300_K_meV_per_K": 0.01, "zero_point_shift_meV": 4, "shift_at_300_K_meV": 6}, "conduction_edge_at_a_fixed_lattice": {"at": "a point near k = (0.18, 0.18, 0)", "slope_at_300_K_meV_per_K": -0.17, "zero_point_shift_meV": -26, "shift_at_300_K_meV": -60}, "frohlich_coupling": {"hole": 0.035, "electron": 0.024}, "frohlich_binding_meV": {"hole": 1, "electron": 1}, "frohlich_mass_m_e": {"hole": 1.4, "electron": 0.62}, "mean_electronic_permittivity": 12.6, "mean_static_permittivity": 12.8, "mean_polar_phonon_meV": 36, "mean_phonon_meV": 25, "rms_displacement_along_one_axis_pm": {"Se": {"0 K": 3.7, "300 K": 7.5}, "Mo": {"0 K": 3.2, "300 K": 6.8}, "W": {"0 K": 2.7, "300 K": 6.6}}}, "structure": {"cell": {"a": 3.304, "c": 26.215}, "sites": [["W", "1a", 0, 0, 0], ["Mo", "1b", 0, 0, 0.5], ["Mo", "2h", "1/3", "2/3", 0.2502], ["Se", "2g", 0, 0, 0.187], ["Se", "2g", 0, 0, 0.3135], ["Se", "2h", "1/3", "2/3", 0.0635], ["Se", "2h", "1/3", "2/3", 0.4368]], "relaxed_in": "r²SCAN+rVV10", "starting_structure": "an ordered model of a disordered alloy, made by putting other elements into a structure from the Materials Project or the Crystallography Open Database and relaxing it with the learned potential PET-OMat"}, "ground_state": {"method": "r²SCAN+rVV10", "program": "our DFT code", "energy_above_hull_meV_per_atom": 0, "band_gap_eV": 0.98, "band_gap_with_spin_orbit_eV": 0.94, "magnetic_order": "none"}, "notes_on_the_results": {"notes": ["The expansion changes the volume by +0.30% at 0 K and +0.82% at 300 K, by which temperature it has changed a by +0.22% and c by +0.38%.", "That would move the gap by +4 meV at 0 K and +14 meV at 300 K, with a slope of +0.041 meV/K.", "With that expansion the gap's shifts at 0 and 300 K would be −26 and −52 meV, with a slope of −0.143 meV/K. Those totals are too unsure to be among the values, and the shifts at a fixed lattice aren't those of a real crystal.", "Halving that mesh moves the shifts at 0 and 300 K by 2 and 1 meV, and the slope by 0.01 meV/K.", "In VASP's runs for the vibrations, the gap between the wave vectors of the ground state's edges is 1.00 eV before any shift.", "The modes that slide and bend the layers are therefore rough, and so is the slope, which they feed.", "The remaining notes are on the crystal's structure and ground state.", "At its size, the gap in r²SCAN+rVV10 is typically 20 to 40% too narrow, by our tests, and can be under half the real one."]}, "run_times": {"this_property": ["Our DFT code, r²SCAN single point (12 atoms, 200 k-points): 21 s on 4 vCPUs (AMD EPYC).", "Our DFT code, r²SCAN DFPT permittivity and Born charges with their ground state (12 atoms, 200 k-points, 200-point k-mesh for the density and further k-points of its own for the field's response): 38 s on 16 vCPUs (AMD EPYC).", "The learned potential PET-OMAD, relaxation, and quasi-harmonic phonons in supercells (12-atom unit cell): 57 s on 4 vCPUs (Intel Xeon).", "Our DFT code, r²SCAN+rVV10 single point, 4 runs (12 atoms, 242 k-points): 29 to 33 s each on 4 vCPUs (AMD EPYC), summing to 2.0 min.", "Our DFT code, r²SCAN+rVV10 single point with band energies, 3 runs (12 atoms, 200 k-points, bands at 33 k-points): 8 to 10 s each on 16 vCPUs (AMD EPYC), summing to 27 s.", "Our DFT code, r²SCAN+rVV10 single point with band energies, 4 runs (12 atoms): from 20 s (200 k-points, bands at 11 k-points) to 26 s (200 k-points, bands at 10 k-points) on 4 vCPUs (AMD EPYC), summing to 94 s."]}}